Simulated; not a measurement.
{"formula": "KPtF6", "space_group": "R-3", "property": "orbital make-up of the electronic states", "method": {"name": "r²SCAN, with Löwdin's projections of the states", "program": "our DFT code", "known_error": "In our tests on 61 crystals, our DFT code and VASP agreed within 0.05 eV on a centre and 1 point on a share nine times in ten, but another choice of orbitals often changes a share by 10 to 60% of itself, and typically moves a centre by 0.1 eV, or by 0.3 for an early metal's d and 0.7 for a metal's p."}, "notes": ["Our DFT code projects the states on free atoms' orbitals, made orthogonal by Löwdin's method, and our own script averages over energy, so counts and shares are approximate.", "A shell's centre is the mean energy of the middle 80% of its filled states, over all its element's atoms, and its marks are the means around their 10% and 90% points. Its count includes its share of the bonds, so a formally empty shell has one too.", "What a shell has below the lowest energy that is counted, as in the 2s bands of N, O and F, is left out, so its count can be short.", "Energies are from the Fermi level, and states are counted down to −12 eV, or −17 for K 3p. A shell may have gaps between its marks, so its centre is a mean and needn't be a level. Weight in a distant band can pull a mark far out, and the centre too.", "Densities of states are of both spins, and are converged to about 5%, except beside narrow peaks and in dips. Those at the Fermi level are averaged over about 0.1 eV, so beside a steep edge they take in its tail.", "The empty d shell of K isn't projected on, though those of Ca, Sr and Ba are. So the other atoms' figures take in part of that weight, and can read up to about a fifth higher than they would beside one of those three.", "The rest of the states lies in shells that aren't named, such as most elements' outer s, or in no orbital, as between the atoms. Most metals' empty p shells aren't projected on, so their neighbours' counts and shares take in part of that weight.", "These states are calculated without spin–orbit coupling, which would split Pt 5d.", "The remaining notes are on the crystal's structure and ground state.", "The ground state's two gaps alone don't show whether spin–orbit coupling has inverted the bands.", "Without a U, r²SCAN can turn an insulating oxide or halide with moments into a metal.", "The magnetic orders were compared without spin–orbit coupling, which is strong on Pt, and can change which is lowest.", "r²SCAN can give a metal moments that are too large, or that the real one lacks, and can choose the wrong order."], "caution": "The crystal's structure or ground state is in some doubt; see the notes after the results.", "structure": {"cell": {"a": 7.391, "c": 7.287}, "sites": [["K", "3a", 0, 0, 0], ["Pt", "3b", 0, 0, 0.5], ["F", "18f", 0.0599, 0.2301, 0.6545]], "relaxed_in": "r²SCAN", "starting_structure": "a calculated one from the Materials Cloud three-dimensional crystals database, as copied in the data set Massive Atomic Diversity"}, "values": {"filled_shells": {"K 3p": {"electrons_per_atom": 6.0, "centre_eV": -10.31, "lower_mark_eV": -10.4, "upper_mark_eV": -10.3}, "Pt 5d": {"electrons_per_atom": 7.0, "centre_eV": -4.37, "lower_mark_eV": -6.8, "upper_mark_eV": -0.2}, "F 2p": {"electrons_per_atom": 5.5, "centre_eV": -3.2, "lower_mark_eV": -6.0, "upper_mark_eV": -1.4}}, "states_at_the_fermi_level_per_eV_per_atom": 0.76, "mean_states_per_eV_per_atom_in_ranges_from_the_fermi_level": {"−1.5 to 0 eV": 0.42, "−0.3 to 0 eV": 0.85, "0 to 0.3 eV": 0.42, "0 to 1.5 eV": 0.084}, "shares_at_the_fermi_level_percent": {"F 2p": 53, "Pt 5d": 45, "the rest": 2}, "states_at_the_fermi_level_per_eV_per_atom_of_its_element": {"Pt 5d": 2.74, "F 2p": 0.54}}, "ground_state": {"method": "r²SCAN", "program": "our DFT code", "energy_above_hull_meV_per_atom": 0, "magnetic_order": "ferromagnetic", "kind_of_order_is_decided_in_this_method": false}, "notes_on_the_results": {"notes": ["Within 1.5 eV of the Fermi level the density of states, per eV and atom and averaged over about 0.1 eV, is highest (0.94) at −0.10 eV. It stays above half of that from −0.78 to +0.18 eV. Within 1.5 eV of the Fermi level it is lowest (0.000) at the upper end of that range.", "The remaining notes are on the crystal's structure and ground state.", "The magnetic order is undecided, since the lowest states are too close to rank with confidence.", "The Pt ions lie on a symmetry axis and, by a rough count from the net moment, may have their d level partly filled. Uniform strains that split it led to no clearly lower state, but no run started from a Jahn–Teller distortion that alternates from ion to ion. So r²SCAN could have missed a gap that needs such a distortion, or an order of the orbitals or charges."]}, "run_times": {"this_property": ["Our DFT code, r²SCAN single point with density of states (8 atoms, 8×8×8 k-mesh, 14×14×14 k-mesh for the density of states, spin-polarised): 33 s on 16 vCPUs (AMD EPYC)."]}}